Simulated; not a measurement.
{"formula": "TmSI", "space_group": "Pmmn", "property": "band gap", "method": {"name": "HSE06, without phonons or spin–orbit coupling, but for the values that name the coupling", "program": "our DFT code", "known_error": "In our tests on six semiconductors with 4f electrons in the core, HSE06's gap was narrower than the measured one, mostly an edge of absorption, by 0.35 eV on average and by up to 0.6."}, "notes": ["Real 4f levels can lie within the gap, and absorb light below it.", "The remaining notes are on the crystal's structure and ground state.", "Tm is calculated as trivalent, with its 4f electrons held in the core, so their moment and levels are left out. Its PAW file is pslibrary's, regenerated with an added f projector that was set by agreement with VASP.", "Tm's empty 4f level may really lie below the conduction band, and narrow the gap.", "The ground state's values with spin–orbit coupling are our DFT code's without it, plus the changes that VASP finds in r²SCAN, since our DFT code can't add it with our PAW files that hold 4f electrons in the core."], "caution": "The crystal's structure or ground state is in some doubt; see the notes after the results.", "structure": {"origin_choice": 2, "cell": {"a": 4.086, "b": 5.262, "c": 9.104}, "sites": [["Tm", "2a", 0.25, 0.25, 0.1192], ["S", "2b", 0.25, 0.75, 0.0734], ["I", "2b", 0.25, 0.75, 0.6419]], "relaxed_in": "r²SCAN+rVV10", "starting_structure": "a calculated one from the Alexandria database"}, "values": {"band_gap_eV": 3.46, "gap_type": "direct", "valence_top_at": "Γ", "conduction_bottom_at": "Γ", "least_direct_gap_eV": 3.46, "band_gap_with_spin_orbit_eV": 3.27, "least_direct_gap_with_spin_orbit_eV": 3.27}, "ground_state": {"method": "r²SCAN+rVV10", "program": "our DFT code", "energy_above_hull_meV_per_atom": 0, "band_gap_eV": 2.92, "band_gap_with_spin_orbit_eV": 2.73, "magnetic_order_without_4f_moments": "none"}, "notes_on_the_results": {"notes": ["The gap with spin–orbit coupling is HSE06's, less the 0.19 eV that the coupling takes from the gap in VASP's r²SCAN on this structure. That is only an estimate, and may be too wide, since VASP's band edges weren't searched for. The least direct gap with it is estimated in the same way. The coupling can't be added in our DFT code, since our PAW files with 4f electrons in the core are only scalar-relativistic.", "The remaining notes are on the crystal's structure and ground state.", "Learned potentials relaxed some other structures of this formula and put them higher, and DFT didn't calculate them, so one may still be lower.", "The ground state's band edges weren't searched for again with spin–orbit coupling, so its gap with that may be too wide."]}, "run_times": {"this_property": ["Our DFT code, HSE06 single point with band energies (6 atoms, 64 k-points, bands at 4 k-points): 2.0 min on 16 vCPUs (Intel Xeon)."]}}